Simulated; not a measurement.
{"material": "amorphous Hf₃₆Al₃₅Zr₂₉ oxynitride with 38% N", "nominal_atomic_percent": {"Al": 13.81, "Hf": 14.21, "N": 23.0, "O": 37.53, "Zr": 11.45}, "how_its_cells_were_made": "The learned potential PET-MAD-S 1.6 cooled 6 melts of about 101 atoms (starting temperature 4200 to 4500 K) at 93 to 99 K/ps, with its pressure corrected to DFT's, to 45% of their starting temperature, and then to 300 K in a few ps. VASP, in r²SCAN+rVV10 without spin, then relaxed each glass's atoms and volume at 0 K. Springs kept the hot anions from pairing. So fast a quench leaves more disorder than a real glass has, and the composition may really crystallise or unmix.", "cell": "Number 2 of 6. One cell's values scatter about the glass's.", "atoms_in_the_cell": {"Al": 14, "Hf": 13, "N": 22, "O": 36, "Zr": 11}, "structure": {"method": "A learned potential's quench, last relaxed in r²SCAN+rVV10 by our DFT code.", "cubic_cell_side_angstrom": 10.669, "positions_angstrom": {"Al": [[1.24, 5.09, 0.49], [1.06, 5.3, 5.83], [6.89, 5.19, 8.32], [9.63, 9.16, 5.44], [5.0, 8.15, 4.27], [0.48, 7.9, 9.43], [5.62, 5.12, 4.91], [7.56, 7.25, 5.82], [2.23, 8.44, 4.57], [2.19, 10.38, 9.62], [8.79, 6.18, 0.15], [5.36, 3.04, 2.45], [8.81, 4.65, 5.31], [8.11, 8.28, 8.52]], "Hf": [[4.89, 9.1, 7.2], [4.26, 0.44, 4.31], [0.08, 6.76, 3.03], [7.44, 3.17, 0.3], [2.06, 2.5, 3.39], [3.57, 0.29, 1.39], [6.14, 8.61, 1.45], [9.48, 9.44, 0.46], [9.63, 1.64, 5.35], [9.64, 3.71, 2.54], [6.02, 5.73, 1.72], [2.84, 7.55, 1.05], [9.57, 3.93, 8.41]], "N": [[4.73, 7.06, 0.73], [5.04, 4.65, 3.26], [2.61, 1.37, 10.52], [3.95, 1.94, 2.61], [1.84, 6.04, 2.06], [5.47, 9.84, 3.1], [3.63, 9.38, 5.42], [9.08, 10.6, 4.34], [8.09, 4.8, 9.75], [1.01, 3.4, 1.72], [2.12, 4.14, 4.66], [0.32, 1.01, 6.73], [5.59, 0.43, 7.49], [10.18, 4.56, 6.54], [2.32, 0.02, 3.08], [1.41, 6.79, 4.74], [1.74, 6.77, 10.03], [9.4, 7.61, 9.78], [8.29, 10.23, 9.6], [0.47, 9.74, 9.31], [10.57, 8.59, 2.14], [2.93, 1.61, 5.41]], "O": [[9.02, 7.64, 4.9], [5.21, 3.73, 5.96], [8.3, 1.31, 6.84], [3.87, 7.62, 8.01], [6.21, 8.39, 5.69], [6.08, 7.3, 3.08], [7.59, 6.74, 7.58], [9.05, 9.12, 7.14], [0.1, 1.94, 3.64], [3.05, 10.19, 8.1], [10.09, 5.58, 1.27], [0.35, 4.17, 9.8], [0.79, 9.43, 5.12], [6.1, 1.31, 4.76], [7.58, 3.81, 7.37], [2.64, 9.42, 0.39], [8.52, 3.11, 4.43], [9.78, 2.07, 9.11], [6.78, 1.97, 2.11], [7.84, 9.8, 1.68], [2.31, 5.15, 7.19], [7.28, 5.59, 5.21], [3.35, 7.93, 3.21], [3.48, 2.64, 8.14], [5.47, 3.84, 0.8], [6.35, 8.75, 8.66], [2.91, 4.46, 10.41], [9.79, 5.21, 3.9], [5.17, 4.96, 8.73], [7.49, 7.1, 0.94], [7.76, 4.51, 1.87], [10.57, 0.41, 1.08], [9.2, 2.53, 0.96], [4.5, 6.49, 5.1], [5.26, 10.21, 0.38], [6.2, 2.14, 9.68]], "Zr": [[4.09, 2.98, 9.95], [3.27, 3.42, 6.36], [3.07, 5.74, 3.68], [9.7, 0.23, 8.2], [3.33, 5.96, 8.79], [0.54, 2.24, 0.13], [6.35, 0.07, 9.39], [7.25, 0.36, 3.24], [6.45, 2.04, 6.67], [0.31, 10.43, 2.98], [2.05, 0.08, 6.44]]}}, "density": {"method": "The volume that VASP's r²SCAN+rVV10 gave after the learned potential's quench.", "known_error": "It was 4% from the measured density (root mean square) in 45 oxide glasses and dense films.", "g_per_cm3": 6.27}, "thermal_conductivity": {"method": "Calculated by the harmonic theory of Allen and Feldman, in r²SCAN+rVV10 without spin, by our plane-wave PAW DFT code. That relaxed the cell's atoms again at its volume, to 0.003 eV/Å, and found its force constants by perturbation theory, at 500 eV and Γ. They were interpolated to 4×4×4 wavevectors, with the long-ranged forces of the Born charges. A mode's diffusivity sums its couplings to the others by the heat flux, and we gave that sum's delta function a Gaussian's standard deviation of 1.3 meV, which is four spacings of the lower half of the modes. The modes have Bose–Einstein statistics, and the structure is frozen at every temperature. Anharmonicity, the long free paths of sound waves, any electrons' heat and a film's interfaces are left out.", "known_error": "It usually reads low, and it failed its check on films. For about 55 bulk oxide glasses at room temperature, it gave a median 0.8 of the measured value, and 0.65 to 1.1 for eight in ten. About a quarter of those were measured as diffusivities, which we multiplied by our own heat capacities. For 19 oxide and nitride films the median was 0.8 too, but that range was 0.5 to 1.6, and it predicted the changes between one laboratory's films no better than assuming none. In–Zn and In–Ga–Zn oxides read 0.45 to 0.75, and no oxide of Hf or Zr could be checked. Other temperatures are nearly unchecked, and the cold values can be much lower still, as Si₃N₄'s was at 100 K.", "at_300_k_w_per_m_k": 0.844, "along_x_y_and_z_at_300_k_w_per_m_k": [0.876, 0.863, 0.793], "by_temperature_w_per_m_k": {"100 K": 0.39, "150 K": 0.553, "200 K": 0.68, "250 K": 0.774, "300 K": 0.844, "400 K": 0.935, "500 K": 0.986, "600 K": 1.02}}, "dielectric_response": {"method": "Perturbation theory in r²SCAN+rVV10 by our DFT code, on a shifted 2×2×2 mesh, with the ions' part from the harmonic modes at Γ. One soft mode can dominate that part in a cell.", "known_error": "These weren't themselves checked against measurements. In 356 oxide cells both constants were a median 2% above those of a method in VASP, whose static constant erred by about 25% against measured oxides. That one was 1.6 to 1.8 times too high for five of nine films with much La or Zr, and only 0.4 to 0.6 of the four highest measured constants, those of Nb₂O₅, SrTa₂O₆, LaLuO₃ and a bismuth borate.", "electronic_dielectric_constant": 4.92, "static_dielectric_constant": 20.1, "mean_born_charges_e": {"Al": 2.92, "Hf": 4.77, "N": -3.03, "O": -2.49, "Zr": 4.87}}, "run_times": ["r²SCAN+rVV10 relaxation, perturbation theory with a field and Allen–Feldman sums in our DFT code (96 atoms): 499 s on 16 vCPUs (AMD EPYC)."]}